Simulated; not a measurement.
{"formula": "CuFeAlO4", "space_group": "P2_1", "property": "Bader charges", "method": {"name": "r²SCAN+U (U = 3 eV on Cu and 2.5 eV on Fe), with Bader's analysis of the density", "program": "our DFT code", "known_error": "In our tests on over 100 crystals, our DFT code's and VASP's mean charges of an element differed by 0.01 e in the median, and by about 0.3 e at most, in perchlorates, where our DFT code's match a calculation with all the electrons."}, "notes": ["Sites are numbered by element in the order of the structure's list, and are given only where an element's atoms differ by 0.05 e or more.", "A Bader charge is not an oxidation state: in a salt it's usually smaller, and in an alloy it also counts how the atoms share the space.", "Our own script averages the atoms' charges, and gives any maximum of the density on a bond between two like atoms of a non-metal or metalloid to those atoms.", "The remaining notes are on the crystal's structure and ground state.", "In our tests on ten oxides and oxychlorides of divalent Cu, the gap in r²SCAN with a U missed measured ones by 0.4 eV on average, and was from 1.0 too narrow to 0.4 too wide.", "r²SCAN+U can choose the wrong magnetic order, or give one to a crystal that really has none.", "Where Cu is beyond divalent, the gap and the moments can be false: r²SCAN with a U gave both to LaCuO₃, whose films are paramagnetic metals (Wang et al., arXiv:2504.07369, 2025).", "With a U, an order of the d orbitals can distort a crystal far more than it really does."], "structure": {"cell": {"a": 5.736, "b": 8.401, "c": 5.776, "beta": 90.87}, "sites": [["Cu", "2a", 0.002, 0, 0.2526], ["Cu", "2a", 0.2479, 0.7442, 0.5013], ["Fe", "2a", 0.2481, 0.1211, 0.7526], ["Fe", "2a", 0.2586, 0.3762, 0.2438], ["Al", "2a", 0.2493, 0.7491, 0.0009], ["Al", "2a", 0.4975, 0.497, 0.7493], ["O", "2a", 0.0158, 0.7624, 0.7768], ["O", "2a", 0.0335, 0.7336, 0.2424], ["O", "2a", 0.2603, 0.4915, 0.5244], ["O", "2a", 0.2635, 0.5181, 0.9791], ["O", "2a", 0.2637, 0.9818, 0.0193], ["O", "2a", 0.2672, 0.0043, 0.4737], ["O", "2a", 0.4765, 0.7323, 0.7577], ["O", "2a", 0.4951, 0.767, 0.2247]], "relaxed_in": "r²SCAN+U (U = 3 eV on Cu and 2.5 eV on Fe)", "starting_structure": "a calculated one from the Open Quantum Materials Database"}, "values": {"mean_charges_e": {"Cu": 1.24, "Fe": 1.84, "Al": 2.59, "O": -1.42}, "charges_of_unlike_sites_e": {"O1": -1.37, "O2": -1.35, "O3": -1.36, "O4": -1.47, "O5": -1.48, "O6": -1.36, "O7": -1.46, "O8": -1.49}, "mean_basin_volumes_Å3": {"Cu": 8.5, "Fe": 9.4, "Al": 3.2, "O": 12.1}}, "ground_state": {"method": "r²SCAN+U", "program": "our DFT code", "energy_above_hull_meV_per_atom": 40, "magnetic_order": "antiferromagnetic"}, "notes_on_the_results": {"notes": ["The remaining notes are on the crystal's structure and ground state.", "The crystal's relaxation began in space group P4_122 with 28 atoms in the primitive cell, and didn't keep that symmetry."]}, "run_times": {"this_property": ["Our DFT code, r²SCAN+U single point with Bader charges (56 atoms, 96 k-points, spin-polarised): 6.2 min on 16 vCPUs (AMD EPYC)."]}}